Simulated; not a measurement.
{"formula": "Ni5Te4", "space_group": "I4/m", "property": "band gap", "method": {"name": "HSE06, without phonons or spin–orbit coupling", "program": "dft", "known_error": "In our tests HSE06 left no gap in two magnets that are measured to have one of about 1 eV or more."}, "notes": ["The calculation keeps the crystal's symmetry, so it could miss a gap that needs orbitals or charges to order, or atoms to pair."], "caution": "Some of these results are doubtful; see the notes after them.", "structure": {"cell": {"a": 9.257, "c": 3.822}, "sites": [["Ni", "2a", 0, 0, 0], ["Ni", "8h", 0.3237, 0.406, 0], ["Te", "8h", 0.0813, 0.2657, 0]], "relaxed_in": "r²SCAN", "starting_structure": "a calculated one from the Open Quantum Materials Database"}, "values": {"band_gap_eV": 0.0, "sizes_of_the_largest_moments_within_atomic_spheres_μB": {"Ni": 1.0}}, "ground_state": {"method": "r²SCAN", "program": "dft", "energy_above_hull_meV_per_atom": 57, "band_gap_eV": 0.0, "band_gap_with_spin_orbit_eV": 0.0, "magnetic_order": "antiferromagnetic", "kind_of_order_is_decided_in_this_method": false}, "notes_on_the_results": {"notes": ["HSE06's run for the gap ends with other moments than the ground state's: the net moment per formula unit goes from 0.00 to 0.48 μB and the moment on one Ni goes from 0.00 to 0.69 μB.", "The remaining notes are on the crystal's structure and ground state.", "Another structure of this formula, one from our own calculations in space group Immm, lies 47 meV per atom below the crystal.", "The magnetic order is undecided, since the lowest states are too close to rank with confidence. DFT often gives a metal weak moments that the real one lacks, so this one's may not be real."]}, "run_times": {"this_property": ["HSE06 single point with band energies, 2 runs (9 atoms, 81 k-points, spin-polarised): 79 s (bands at 12 k-points) and 94 s (bands at 8 k-points) on 16 vCPUs (AMD EPYC).", "PBEsol+U single point, 2 runs (9 atoms, 24 k-points, spin-polarised): 5 to 17 s each on 4 vCPUs (Intel Xeon 6975P-C).", "PBEsol+U search for the lowest filling of the orbitals (9 atoms, 24 k-points, spin-polarised, light settings): 3.5 min on 4 vCPUs (Intel Xeon Platinum 8375C).", "Together these used 62 vCPU-minutes."]}}